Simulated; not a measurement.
{"formula": "YRh4Si2", "space_group": "Pnma", "property": "electron–phonon coupling and superconductivity", "method": {"name": "Harmonic phonons and their coupling to the electrons by linear response in PBEsol, without spin–orbit coupling, and then the isotropic Eliashberg equations, with an assumed μ* of 0.13, the conventional value (arXiv:cond-mat/9604124), which we take at the phonons' root mean square energy", "program": "dft", "known_error": "In our tests on 33 superconductors, which were without spin–orbit coupling, it missed the measured transition temperatures by a factor of about two on average, and 19 values of λ that are inferred from experiment by a factor of 1.4."}, "notes": ["The mesh of phonons stands for a supercell 11 Å wide. The electrons' smearing of 0.4 eV, with which the phonons were calculated, can hide a weak charge-density wave. For the sums over the Fermi surface, the phonons and their coupling were interpolated onto a much denser mesh.", "A transition temperature of zero means that none was found down to 0.1 K.", "It's in PBEsol since the DFT code's linear response in r²SCAN, as we've set it up, could have outlasted the time that we give a run."], "caution": "Some of these results are doubtful; see the notes after them.", "values": {"electron_phonon_coupling_lambda": 0.27, "lambda_by_the_element_that_moves": {"Y": 0.04, "Rh": 0.18, "Si": 0.04}, "three_lowest_branches_share_of_lambda_percent": 13, "most_strongly_coupled_share_of_the_zone_that_gives_half_of_lambda_percent": 44, "superconducting_temperature_K": 0.0, "superconducting_temperature_at_other_mu_star_K": {"0.10": 0, "0.16": 0}, "superconducting_temperature_anisotropic_K": 0.0, "sommerfeld_coefficient_with_phonon_enhancement_mJ_per_K2_per_mol_of_formula_units": 7.9, "states_of_both_spins_at_fermi_level_per_eV_per_atom": 0.38, "plasma_energy_eV": 2.2, "root_mean_square_fermi_speed_1e6_m_per_s": 0.26, "coupling_weighted_logarithmic_mean_phonon_energy_meV": 15, "coupling_weighted_root_mean_square_phonon_energy_meV": 21, "lambda_times_mean_square_phonon_energy_meV2": 110, "phonon_energy_below_which_half_of_lambda_lies_meV": 15, "highest_phonon_energy_meV": 50}, "structure": {"cell": {"a": 11.206, "b": 4.091, "c": 9.035}, "sites": [["Y", "4c", 0.1757, 0.25, 0.1492], ["Rh", "4c", -0.0002, 0.25, 0.8852], ["Rh", "4c", 0.1544, 0.25, 0.4933], ["Rh", "4c", 0.2308, 0.25, 0.8185], ["Rh", "4c", 0.4411, 0.25, 0.1734], ["Si", "4c", 0.3637, 0.25, 0.412], ["Si", "4c", 0.442, 0.25, 0.8841]], "relaxed_in": "r²SCAN", "starting_structure": "a calculated one from the Materials Cloud three-dimensional crystals database, as copied in the data set Massive Atomic Diversity"}, "ground_state": {"method": "r²SCAN", "program": "dft", "energy_above_hull_meV_per_atom": 8, "magnetic_order": "none"}, "notes_on_the_results": {"notes": ["The values aren't for the structure given, but for the one to which it relaxes again in PBEsol, where its volume is 1.6% smaller.", "With an eighth of the points on the mesh for the Fermi surface, λ comes out within 1%. The full mesh's density of states is within 3% of the converged one. The phonons' own mesh wasn't refined. At q = (0, 0, 0.5), q = (0, 0.5, 0.5), q = (0.5, 0, 0), q = (0.5, 0, 0.5), q = (0.5, 0.5, 0) and q = (0.5, 0.5, 0.5) in the reciprocal axes of the cell that is given, where a distortion would double the primitive cell, the phonons are merely interpolated, so an instability there could be missed."]}, "run_times": {"this_property": ["PBEsol single point (28 atoms, 30 k-points): 15 s on 4 vCPUs (AMD EPYC).", "PBEsol single point (28 atoms, 216 k-points): 18 s on 16 vCPUs (AMD EPYC).", "PBEsol relaxation (28 atoms, 96 k-points, 5 steps): 18 s on 16 vCPUs (AMD EPYC).", "PBEsol DFPT electron–phonon coupling with its ground state, Boltzmann resistivity and Eliashberg equations (28 atoms, 108 k-points, 4-point q-mesh, 2,048-point fine k- and q-mesh): 1.9 h on 60 vCPUs (Intel Xeon).", "Together these used 113 vCPU-hours."]}}